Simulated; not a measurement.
{"formula": "Na3Y(BO3)2", "space_group": "P2_1/c", "property": "large polarons", "method": {"name": "r²SCAN, by Fröhlich's model and Feynman's solution of it, from the band masses, the Born charges and the vibrations at Γ", "program": "dft", "known_error": "In our tests on six simple semiconductors and halides, the electrons' coupling lay within 20% of the value that follows from measurements in five (listed by Devreese, arXiv:cond-mat/0004497) and was half of it in CuCl (whose measured phonon we took from memory), and holes, edges of d or f bands and compounds of Pb, Bi or Po weren't tested."}, "notes": ["Masses are in electron masses, at the polar phonons' energy from each band edge, and α is the Fröhlich coupling. The model leaves out short-range forces, which can trap a carrier whatever its α.", "The remaining notes are on the crystal's structure and ground state.", "The gap in r²SCAN is typically 20 to 30% too narrow, by our tests."], "caution": "Some of these results are doubtful; see the notes after them.", "structure": {"cell": {"a": 6.47, "b": 8.485, "c": 11.991, "beta": 118.19}, "sites": [["Na", "4e", 0.0595, 0.203, 0.0699], ["Na", "4e", 0.3297, 0.5559, 0.1134], ["Na", "4e", 0.3987, 0.7001, 0.383], ["Y", "4e", 0.0958, 0.1274, 0.8279], ["B", "4e", 0.1703, 0.0574, 0.3797], ["B", "4e", 0.3626, 0.5882, 0.6241], ["O", "4e", 0.0789, 0.1159, 0.2561], ["O", "4e", 0.1426, 0.5999, 0.8936], ["O", "4e", 0.2358, 0.6914, 0.6577], ["O", "4e", 0.2529, 0.5082, 0.5102], ["O", "4e", 0.2697, 0.1637, 0.4768], ["O", "4e", 0.401, 0.064, 0.7972]], "relaxed_in": "r²SCAN", "starting_structure": "a measured one from the Crystallography Open Database"}, "values": {"electron_frohlich_coupling": 3.43, "electron_polaron_binding_meV": 188, "electron_polaron_mass_m_e": 1.2, "hole_frohlich_coupling": 16.3, "hole_polaron_binding_meV": null, "hole_polaron_mass_m_e": null, "mean_longitudinal_polar_phonon_meV": 52}, "ground_state": {"method": "r²SCAN", "program": "dft", "energy_above_hull_meV_per_atom": 0, "magnetic_order": "none"}, "notes_on_the_results": {"notes": ["ε∞ is 2.64 and ε₀ is 9.10, and 1/ε∞ − 1/ε₀, as a mean over directions, is 0.266. The longitudinal polar modes that screen most lie between 18 and 164 meV. One mean stands for them only roughly.", "Electrons, at Γ: the conductivity mass is 0.56, and α uses ⟨√m⟩² = 0.56. Summed over the polar modes, α is 3.43, and with a mean phonon of 52 meV the length √(ħ/2mω) is 11.4 Å. The polaron is bound by 188 meV, and its mass is 1.2.", "Holes, at Γ: the conductivity mass is 11, and α uses ⟨√m⟩² = 13. Summed over the polar modes, α is 16.33, and with a mean phonon of 53 meV the length √(ħ/2mω) is 2.4 Å. The polaron is bound by 1630 meV, and its mass is 20000. By direction and band, the masses run from about 8.1 to 27 or more, so one mass stands for them only roughly. The polaron's binding and mass count as no value, since so strongly coupled a carrier may well trap itself and hop, which a large polaron's model doesn't describe."]}, "run_times": {"this_property": ["r²SCAN DFPT Γ-point phonons, permittivity and Born charges with their ground state (48 atoms, 24 k-points, further k-points of its own for the field's response): 3.2 min on 16 vCPUs (Intel Xeon).", "r²SCAN single point with band energies (48 atoms, 24 k-points, bands at 105 k-points): 54 s on 16 vCPUs (Intel Xeon).", "Together these used 66 vCPU-minutes."]}}